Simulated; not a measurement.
{"formula": "Bi12GeO20", "space_group": "I23", "property": "Seebeck coefficient against doping and temperature", "of": {"carriers": "holes"}, "method": {"name": "Boltzmann equation at a constant relaxation time, on r²SCAN's bands with spin–orbit coupling", "program": "The DFT code and BoltzTraP2 26.3.1"}, "notes": ["BoltzTraP2 interpolated the bands from 55 k-points that symmetry leaves distinct, and misses further points near the edges by about 2 meV.", "Each mass is that of one parabolic band with as many holes and the same conductivity or Seebeck coefficient.", "While one sign of carrier conducts, the coefficient depends on how the relaxation time changes with energy, and not on its length. The second set of values has scattering in proportion to the density of states, which in doped crystals missed measurements by more, nearly always falling short, and sometimes had the wrong sign.", "The highest power factor is sought among the dopings of 10¹⁷ to 10²¹ per cm³ that give the coefficient the carriers' own sign, and leave the Fermi level within 0.5 eV of the gap.", "Doping only moves the Fermi level in the static crystal's bands, which is crude at 10²¹ per cm³. Phonon drag and polarons are left out, and whether the crystal can be so doped or so heated isn't calculated.", "The remaining notes are on the crystal's structure and ground state.", "With spin–orbit coupling a gap in r²SCAN is usually too narrow, so it needn't be nearer the real one than the gap without."], "caution": "Some of these results are doubtful; see the notes after them.", "values": {"net_doping_per_cm3": [1e+18, 1e+19, 1e+20, 1e+21], "seebeck_coefficient_microvolt_per_K": {"300 K": [622, 424, 231, 80], "600 K": [718, 519, 323, 144], "900 K": [770, 571, 374, 183]}, "seebeck_coefficient_with_scattering_by_density_of_states_microvolt_per_K": {"300 K": [559, 362, 172, 13], "600 K": [649, 451, 254, 72], "900 K": [706, 508, 310, 121]}, "conductivity_over_relaxation_time_1e18_per_ohm_m_s": {"300 K": [0.017, 0.17, 1.7, 12], "600 K": [0.012, 0.12, 1.2, 9.2], "900 K": [0.0082, 0.082, 0.8, 6.9]}, "fermi_level_below_the_valence_band_top_eV": {"300 K": [-0.12, -0.06, 0.0, 0.1], "600 K": [-0.32, -0.2, -0.07, 0.07], "900 K": [-0.54, -0.36, -0.18, 0.02]}, "conductivity_mass_in_electron_masses": {"300 K": [1.6, 1.6, 1.7, 2.3], "600 K": [2.4, 2.4, 2.4, 3.1], "900 K": [3.4, 3.4, 3.5, 4.1]}, "seebeck_mass_in_electron_masses": {"300 K": [2.7, 2.7, 2.7, 2.8], "600 K": [2.8, 2.8, 2.8, 2.9], "900 K": [2.8, 2.8, 2.8, 2.8]}, "highest_power_factor_over_relaxation_time_1e10_W_per_m_K2_s": {"300 K": 10, "600 K": 20, "900 K": 23}, "doping_at_that_power_factor_per_cm3": {"300 K": 3e+20, "600 K": 7e+20, "900 K": 1e+21}, "seebeck_coefficient_at_that_power_factor_microvolt_per_K": {"300 K": 158, "600 K": 174, "900 K": 186}, "gap_of_these_bands_eV": 2.62}, "structure": {"cell": {"a": 10.191}, "sites": [["Bi", "24f", 0.0165, 0.1762, 0.6813], ["Ge", "2a", 0, 0, 0], ["O", "8c", 0.1004, 0.1004, 0.1004], ["O", "8c", 0.3049, 0.3049, 0.3049], ["O", "24f", 0.0127, 0.3663, 0.2514]], "relaxed_in": "r²SCAN", "starting_structure": "a measured one from the Crystallography Open Database"}, "ground_state": {"method": "r²SCAN", "program": "dft", "energy_above_hull_meV_per_atom": 0, "magnetic_order": "none"}, "notes_on_the_results": {"notes": ["The bands have a gap of 2.62 eV, against a gap of 2.94 eV without spin–orbit coupling.", "Within 0.3 eV of their top, the valence bands have maxima at Γ (one valley, shared by 3 bands) and at a point near k = (0.22, 0.02, 0) (one valley, 0.23 eV lower). Here k is in the reciprocal axes of the conventional cell. Valleys with a barrier of under 15 meV between them count as one.", "The remaining notes are on the crystal's structure and ground state.", "The ground state's band edges weren't searched for again with spin–orbit coupling, so its gap with that may be too wide.", "Without spin–orbit coupling, a wide gap in r²SCAN of an oxide of Bi is typically within about 10% of the measured edge of absorption."], "on_the_method": {"known_error": "In our only tests with gaps over 1 eV in r²SCAN, on three oxides and TiCoSb, whose gaps reach 2.2 eV, it fell short of all 14 measured coefficients, typically by a third."}}, "run_times": {"this_property": ["r²SCAN+SOC single point with band energies, 3 runs (33 atoms, 3×3×3 k-mesh): from 41 s (bands at 4 k-points) to 3.0 min (bands at 76 k-points) on 16 vCPUs (AMD EPYC), summing to 4.4 min.", "BoltzTraP2, band interpolation and Boltzmann transport (33 atoms, 40 bands, 55 irreducible k-points): 5 s on 4 vCPUs (AMD EPYC).", "BoltzTraP2, band interpolation and search for valleys (33 atoms, 40 bands, 55 irreducible k-points): 2 s on 4 vCPUs (AMD EPYC).", "Together these used 71 vCPU-minutes."]}}